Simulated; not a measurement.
{"formula": "LaBiS", "space_group": "P4/nmm", "property": "electron–phonon coupling and superconductivity", "method": {"name": "Harmonic phonons and their coupling to the electrons by linear response in PBEsol, with spin–orbit coupling, and then the isotropic Eliashberg equations, with an assumed μ* of 0.13, the conventional value (arXiv:cond-mat/9604124), which we take at the phonons' root mean square energy", "program": "dft", "known_error": "In our tests on 11 heavy superconductors it gave 0.4 to 3.4 times the measured transition temperatures, and typically 0.8 times."}, "notes": ["The mesh of phonons stands for a supercell 12 Å wide. The electrons' smearing of 0.4 eV, with which the phonons were calculated, can hide a weak charge-density wave. For the sums over the Fermi surface, the phonons and their coupling were interpolated onto a much denser mesh.", "With an eighth of the points on the mesh for the Fermi surface, λ comes out within 1%. The full mesh's density of states is within 3% of the converged one. The phonons' own mesh wasn't refined. At q = (0, 0, 0.5), q = (0.5, 0, 0.5) and q = (0.5, 0.5, 0.5) in the reciprocal axes of the cell that is given, where a distortion would double the primitive cell, the phonons are merely interpolated, so an instability there could be missed.", "A transition temperature of zero means that none was found down to 0.1 K.", "It's in PBEsol since we don't run r²SCAN's linear response with spin–orbit coupling."], "caution": "Some of these results are doubtful; see the notes after them.", "values": {"electron_phonon_coupling_lambda": 0.18, "lambda_by_the_element_that_moves": {"La": 0.04, "Bi": 0.12, "S": 0.02}, "three_lowest_branches_share_of_lambda_percent": 34, "most_strongly_coupled_share_of_the_zone_that_gives_half_of_lambda_percent": 33, "superconducting_temperature_K": 0.0, "superconducting_temperature_at_other_mu_star_K": {"0.10": 0, "0.16": 0}, "superconducting_temperature_anisotropic_K": 0.0, "sommerfeld_coefficient_with_phonon_enhancement_mJ_per_K2_per_mol_of_formula_units": 1.3, "states_of_both_spins_at_fermi_level_per_eV_per_atom": 0.16, "plasma_energy_eV": 4.1, "root_mean_square_fermi_speed_1e6_m_per_s": 1.04, "coupling_weighted_logarithmic_mean_phonon_energy_meV": 10, "coupling_weighted_root_mean_square_phonon_energy_meV": 13, "lambda_times_mean_square_phonon_energy_meV2": 32, "phonon_energy_below_which_half_of_lambda_lies_meV": 12, "highest_phonon_energy_meV": 31}, "structure": {"origin_choice": 2, "cell": {"a": 4.28, "c": 9.083}, "sites": [["La", "2c", 0.25, 0.25, 0.3126], ["Bi", "2a", 0.75, 0.25, 0], ["S", "2c", 0.25, 0.25, 0.6286]], "relaxed_in": "r²SCAN+rVV10", "starting_structure": "a calculated one from the Alexandria database"}, "ground_state": {"method": "r²SCAN+rVV10", "program": "dft", "energy_above_hull_meV_per_atom": 0, "magnetic_order": "none"}, "notes_on_the_results": {"notes": ["The values aren't for the structure given, but for the one to which it relaxes again in PBEsol without dispersion forces or spin–orbit coupling, where its volume is 2.7% smaller.", "The remaining notes are on the crystal's structure and ground state.", "Spin–orbit coupling takes the ground state's density of states at the Fermi level from 0.11 to 0.16 per eV per atom."]}, "run_times": {"this_property": ["PBEsol single point, 2 runs (6 atoms): 5 s (64 k-points) and 14 s (512 k-points) on 4 vCPUs (Intel Xeon).", "PBEsol relaxation (6 atoms, 216 k-points, 6 steps): 15 s on 4 vCPUs (Intel Xeon).", "PBEsol+SOC DFPT electron–phonon coupling with its ground state, Boltzmann resistivity and Eliashberg equations (6 atoms, 216 k-points, 8-point q-mesh, 4,096-point fine k- and q-mesh): 1.8 h on 60 vCPUs (Intel Xeon).", "Together these used 106 vCPU-hours."]}}